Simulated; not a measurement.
{"formula": "IrCu2Zn", "space_group": "I-4m2", "property": "Bader charges", "method": {"name": "r²SCAN, with Bader's analysis of the density", "program": "our DFT code", "known_error": "In our tests on over 100 crystals, our DFT code's and VASP's mean charges of an element differed by 0.01 e in the median, and by about 0.3 e at most, in perchlorates, where our DFT code's match a calculation with all the electrons."}, "notes": ["A Bader charge is not an oxidation state: in a salt it's usually smaller, and in an alloy it also counts how the atoms share the space.", "Our own script averages the atoms' charges, and gives any maximum of the density on a bond between two like atoms of a non-metal or metalloid to those atoms.", "Electrons between the atoms, as in an electride, count as an atom's unless the density has a maximum there.", "The values leave out spin–orbit coupling."], "caution": "The crystal's structure or ground state is in some doubt; see the notes after the results.", "values": {"mean_charges_e": {"Ir": -0.79, "Cu": 0.16, "Zn": 0.46}, "mean_basin_volumes_Å3": {"Ir": 18.3, "Cu": 10.9, "Zn": 10.5}}, "structure": {"cell": {"a": 3.786, "c": 7.078}, "sites": [["Ir", "2a", 0, 0, 0], ["Cu", "2b", 0, 0, 0.5], ["Cu", "2c", 0, 0.5, 0.25], ["Zn", "2d", 0, 0.5, 0.75]], "relaxed_in": "r²SCAN", "starting_structure": "a calculated one from the Alexandria database"}, "ground_state": {"method": "r²SCAN", "program": "our DFT code", "energy_above_hull_meV_per_atom": 70, "magnetic_order": "none"}, "notes_on_the_results": {"notes": ["The remaining notes are on the crystal's structure and ground state.", "Another structure of this formula, one from Alexandria in space group P4/mmm, lies 54 meV per atom below the crystal."]}, "run_times": {"this_property": ["Our DFT code, r²SCAN single point with Bader charges (4 atoms, 4,500 k-points): 47 s on 4 vCPUs (Intel Xeon)."]}}